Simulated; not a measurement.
{"formula": "Yb4Ni2C5", "space_group": "Pmm2", "property": "a calculation that gave no result", "of": {"calculation": "a sum over the Fermi surface"}, "method": {"name": "a sum over the Fermi surface, for the crystal as relaxed in r²SCAN", "program": "dft"}, "notes": ["The remaining notes are on the crystal's structure and ground state.", "r²SCAN binds trivalent Yb too weakly, by about 0.6 eV for each Yb atom beyond its usual error, and divalent YbCl₂ by 0.4, in our tests against measurement. It also puts Yb's filled 4f levels too high, which narrows the gap of a compound of divalent Yb or closes it.", "r²SCAN can give a metal moments that are too large, or that the real one lacks, and can choose the wrong order."], "caution": "The crystal's structure or ground state is in some doubt; see the notes after the results.", "structure": {"cell": {"a": 3.558, "b": 11.627, "c": 3.663}, "sites": [["Yb", "1a", 0, 0, 0], ["Yb", "1d", 0.5, 0.5, 0.2116], ["Yb", "2g", 0, 0.2967, 0.7091], ["Ni", "2h", 0.5, 0.1142, 0.5158], ["C", "1b", 0, 0.5, 0.7165], ["C", "2h", 0.5, 0.1653, 1.0156], ["C", "2h", 0.5, 0.2639, 0.216]], "relaxed_in": "r²SCAN", "starting_structure": "a calculated one from the Materials Project"}, "ground_state": {"method": "r²SCAN", "program": "dft", "energy_above_hull_meV_per_atom": 51, "magnetic_order": "antiferromagnetic"}, "notes_on_the_results": {"notes": ["It was stopped before it finished.", "The remaining notes are on the crystal's structure and ground state.", "A further run with spin–orbit coupling ended with markedly other moments than the ground state's, which may or may not be the coupling's doing."]}, "run_times": {"this_calculation": ["r²SCAN single point with band energies, with its SCF unconverged, 90 runs (22 atoms, 336 k-points, spin-polarised): from 6.6 min to 17 min (both of those: bands at 237 k-points) on 16 vCPUs (AMD EPYC), summing to 14 h.", "r²SCAN single point with band energies, 87 runs (22 atoms, 336 k-points, spin-polarised): from 8.2 min (bands at 237 k-points) to 47 min (bands at 229 k-points) on 32 vCPUs, summing to 50 h.", "BoltzTraP2, band interpolation and Boltzmann transport, 4 runs (22 atoms, 26 bands): from 4 s (72 irreducible k-points) to 15 s (1,376 irreducible k-points) on 4 vCPUs, summing to 32 s.", "BoltzTraP2, band interpolation and Boltzmann transport (22 atoms, 26 bands, 3,886 irreducible k-points): 44 s on 32 vCPUs (Intel Xeon).", "Together these used 1827 vCPU-hours."]}}